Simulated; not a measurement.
{"formula": "Cs3Bi2Br9", "space_group": "P-3m1", "property": "the gap and the moments in a hybrid functional", "method": {"name": "a hybrid functional, starting from the crystal as relaxed in r²SCAN+rVV10", "program": "dft", "settings": {"hybrid": "r2SCANh"}, "run_in": "r²SCANh", "as_run": ["The DFT code calculated the crystal as relaxed in r²SCAN+rVV10, with no atom moved, in r²SCANh, which has 10% exact exchange at every range, with the rest of exchange and correlation from r²SCAN."], "in_general": "Bands and any moments are made self-consistent in the hybrid from the ground state's magnetic order, with atoms held and without spin–orbit coupling. The less a crystal screens, the more exact exchange it needs. In our tests against 125 nonmagnetic solids' measured gaps, HSE06 was mostly nearer where PBE0 gave under 5 eV, which averaged 0.5 too wide. PBE0 was nearer above. Beyond 6.5 eV both fell short. The DFT code gives the levels and the moments, and our own scripts find the band edges among them.", "caveats": ["Spin–orbit coupling, which is left out, may narrow this gap. In our tests on 266 insulators with bismuth, pooled over methods from PBE and r²SCAN to hybrids and G₀W₀, it took 0.45 eV off the gap in the median, and up to 1.7."]}, "notes": ["The DFT code calculated the crystal as relaxed in r²SCAN+rVV10, with no atom moved, in r²SCANh, which has 10% exact exchange at every range, with the rest of exchange and correlation from r²SCAN."], "values": {"band_gap_by_r²SCANh_in_eV": 3.26}, "structure": {"cell": {"a": 7.896, "c": 9.798}, "sites": [["Cs", "1a", 0, 0, 0], ["Cs", "2d", "1/3", "2/3", 0.336], ["Bi", "2d", "1/3", "2/3", 0.8068], ["Br", "3e", 0.5, 0, 0], ["Br", "6i", 0.1638, 0.8362, 0.6593]], "relaxed_in": "r²SCAN+rVV10", "starting_structure": "a measured one from the Crystallography Open Database"}, "notes_on_the_results": {"notes": ["Band gap (r²SCANh): 3.26 eV, indirect, from a point near k = (0.11, 0.11, 0) to Γ. At their nearest, the two edges' k-points lie 0.18 Å⁻¹ apart. The least direct gap is 3.28 eV, at Γ. Spin–orbit coupling, which is left out, may narrow this gap. In our tests on 266 insulators with bismuth, pooled over methods from PBE and r²SCAN to hybrids and G₀W₀, it took 0.45 eV off the gap in the median, and up to 1.7. r²SCAN+rVV10's own gap is 2.76 eV, and its least direct gap is 2.78 eV. Here k is in the reciprocal axes of the conventional cell."]}, "run_times": {"this_calculation": ["r²SCANh single point with band energies (14 atoms, 18 k-points, bands at 4 k-points): 33 s on 16 vCPUs (Intel Xeon)."]}}